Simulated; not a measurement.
{"formula": "YCuS2", "space_group": "P2_1/c", "property": "spin–orbit splittings at the band edges", "method": {"name": "r²SCAN with spin–orbit coupling", "program": "dft", "known_error": "In our tests on 11 semiconductors with no atom heavier than tellurium, r²SCAN's split-off energies were typically 5% under the measured ones (in Carrier and Wei, arXiv:cond-mat/0403409), while its gaps are usually too narrow, and its spin splittings have had only one test against measurement (Sakano et al., arXiv:1205.3005)."}, "notes": ["The bands, and so the gap, were made self-consistent with spin–orbit coupling, with no atom moved.", "The crystal has an inversion, which with time reversal keeps every level twofold, so no band's spins are split.", "The remaining notes are on the crystal's structure and ground state.", "r²SCAN puts Cu's and Ag's filled d levels too high, so such a compound's gap is typically 0.6 to 1.1 eV too narrow, and can close."], "structure": {"cell": {"a": 6.38, "b": 6.99, "c": 6.725, "beta": 97.47}, "sites": [["Y", "4e", 0.1936, 0.0494, 0.3027], ["Cu", "4e", 0.4154, 0.6563, 0.4451], ["S", "4e", 0.0748, 0.7268, 0.4965], ["S", "4e", 0.4117, 0.1155, 0.7198]], "relaxed_in": "r²SCAN", "starting_structure": "a calculated one from the Alexandria database"}, "values": {"r²SCAN_gap_without_the_coupling_eV": 1.54, "r²SCAN_gap_with_the_coupling_eV": 1.54, "valence_top_at": "Γ", "conduction_bottom_at": "Γ", "valence_spin_splitting_meV": 0, "valence_spin_splitting_coefficient_α_eV_Å": 0, "conduction_spin_splitting_meV": 0, "conduction_spin_splitting_coefficient_α_eV_Å": 0}, "ground_state": {"method": "r²SCAN", "program": "dft", "energy_above_hull_meV_per_atom": 0, "magnetic_order": "none"}, "notes_on_the_results": {"notes": ["Without the coupling, neither edge is a threefold level that lies clear of the other bands, so no split-off energy is given."]}, "run_times": {"this_property": ["r²SCAN+SOC single point with band energies (16 atoms, 36 k-points, with a search for the band edges over many further k-points): 18 s on 16 vCPUs (AMD EPYC)."]}}